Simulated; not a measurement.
{"formula": "ScTiPt6", "space_group": "P4/mmm", "property": "Bader charges", "method": {"name": "r²SCAN, with Bader's analysis of the density", "program": "our DFT code", "known_error": "In our tests on over 100 crystals, our DFT code's and VASP's mean charges of an element differed by 0.01 e in the median, and by about 0.3 e at most, in perchlorates, where our DFT code's match a calculation with all the electrons."}, "notes": ["Sites are numbered by element in the order of the structure's list, and are given only where an element's atoms differ by 0.05 e or more.", "A Bader charge is not an oxidation state: in a salt it's usually smaller, and in an alloy it also counts how the atoms share the space.", "Our own script averages the atoms' charges, and gives any maximum of the density on a bond between two like atoms of a non-metal or metalloid to those atoms.", "Electrons between the atoms, as in an electride, count as an atom's unless the density has a maximum there.", "The values leave out spin–orbit coupling."], "values": {"mean_charges_e": {"Sc": 1.72, "Ti": 1.71, "Pt": -0.57}, "charges_of_unlike_sites_e": {"Pt1": -0.62, "Pt2": -0.52, "Pt3": -0.57}, "mean_basin_volumes_Å3": {"Sc": 9.1, "Ti": 8.8, "Pt": 17.5}}, "structure": {"cell": {"a": 3.948, "c": 7.898}, "sites": [["Sc", "1a", 0, 0, 0], ["Ti", "1b", 0, 0, 0.5], ["Pt", "1c", 0.5, 0.5, 0], ["Pt", "1d", 0.5, 0.5, 0.5], ["Pt", "4i", 0, 0.5, 0.2574]], "relaxed_in": "r²SCAN", "starting_structure": "a calculated one from the Alexandria database"}, "ground_state": {"method": "r²SCAN", "program": "our DFT code", "energy_above_hull_meV_per_atom": 0, "magnetic_order": "none"}, "run_times": {"this_property": ["Our DFT code, r²SCAN single point with Bader charges (8 atoms, 810 k-points): 22 s on 4 vCPUs (AMD EPYC)."]}}